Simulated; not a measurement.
{"formula": "Ca6AgSi2", "space_group": "Immm", "property": "magnetic ground state among collinear orders", "method": {"name": "r²SCAN", "program": "dft", "known_error": "On metals with no moment on V to Ni or in an f shell in our tests, it told rightly whether a magnet has a net moment or is an antiferromagnet in 4 of 7, gave moments to 7 of 18 that have no magnetic order, and made weak magnets' moments several times too large. Its competing phases and elements may have used any of our builds. Put on one zero, their energies agreed within 0.13 meV per atom in nine of ten, but about one magnetic run in fifty ended in another state."}, "notes": ["The moments are spins alone, and a site's is that within a sphere whose radius is about 0.4 of its atom's shortest bond.", "A label such as Ca1 counts that element's sites, in the structure's order.", "The polarisation is averaged over about 0.1 eV.", "r²SCAN can give a metal moments that are too large, or that the real one lacks, and can choose the wrong order."], "caution": "Some of these results are doubtful; see the notes after them.", "values": {"magnetic_order": "ferromagnetic", "kind_of_order_is_decided_in_this_method": false, "net_moment_μB_per_formula_unit": 0.43, "magnetisation_T": 0.019, "site_moments_μB": {"Ca1": 0.04, "Ag1": -0.04, "Ag2": -0.09}, "spin_polarisation_at_fermi_level_percent": 48, "list_of_orders": [{"order": "parallel spins", "energy_meV_per_magnetic_atom": 0}, {"order": "no moments", "energy_meV_per_magnetic_atom": 227}]}, "structure": {"cell": {"a": 9.804, "b": 10.022, "c": 10.757}, "sites": [["Ca", "8l", 0, 0.3078, 0.3246], ["Ca", "8m", 0.1999, 0, 0.2429], ["Ca", "8n", 0.1813, 0.2772, 0], ["Ag", "2a", 0, 0, 0], ["Ag", "2c", 0.5, 0.5, 0], ["Si", "4e", 0.3648, 0, 0], ["Si", "4j", 0.5, 0, 0.3881]], "relaxed_in": "r²SCAN", "starting_structure": "a calculated one from the Alexandria database"}, "ground_state": {"method": "r²SCAN", "program": "dft", "energy_above_hull_meV_per_atom": 91}, "notes_on_the_results": {"notes": ["By their coarse meshes of k-points, the list's energies can be several meV off.", "The magnetic order is undecided, since no order with opposed spins was tried. The values are for parallel spins.", "This is the lowest state found from two collinear starts. The list's distances and energies, per magnetic atom, are from rougher runs with fewer k-points, on the structure relaxed from parallel spins. With the two compared states relaxed and with the full k-points, the best other state lies 202 meV per magnetic atom higher. Most of the moment lies outside the spheres of the atoms that count as magnetic, so these energies aren't couplings between those atoms' spins. The atoms that count as magnetic here are half of the Ag."]}}